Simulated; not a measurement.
{"formula": "CuTiPSe5", "space_group": "P-1", "property": "point defect", "of": {"defect": "interstitial Cu"}, "method": {"name": "HSE06 supercell at one k-point, with the atoms held where r²SCAN+rVV10 left them after a search in PBEsol, and corrected for its size", "program": "VASP 6.6.1, with our DFT code for the band gap and the permittivities, and pydefect 0.10.1 for the correction"}, "notes": ["Charges from +3 to −1 were calculated, in a supercell of 96 atoms whose images lie 11.4 Å apart. There, at one mean-value k-point, away from Γ, VASP relaxed nine defect structures with PBEsol, and then, with r²SCAN+rVV10, the best at each charge that the defect held. A relaxation stops, often at its first step in the second functional, once it is predicted to gain under 4 meV more in the first or 8 meV in the second, and that gain is counted. One that runs out of steps may have up to 50 meV left. The size correction (after Kumagai and Oba) uses a static permittivity of 6.7 to 19.0 by axis, from our DFT code's perturbation theory with r²SCAN. That functional gives this crystal a direct gap of only 0.40 eV, so the permittivity is a rough one, from a coarse k-mesh that avoids the points of high symmetry.", "Where Cu has a partly filled d or f shell, its levels are less sure, since its structures and spins come from semilocal functionals, and a hybrid too can misplace such a shell.", "Each charge's spin was chosen at a k-point that splits degenerate levels, and in PBEsol unless another came close there, so a higher one may be the true one. Only its likeliest places were calculated, so a lower one may have been missed. Only the nearest neighbours are listed, so longer bonds may be left out.", "The remaining notes are on the crystal's structure and ground state.", "r²SCAN+rVV10 puts Cu's and Ag's filled d levels too high, so such a compound's gap is typically 0.6 to 1.1 eV too narrow, and can close."], "values": {"host_band_gap_eV": 0.93, "stable_charges": [1, 0], "transition_levels": [{"charges": "+1/0", "above_valence_band_eV": 0.45, "below_conduction_band_eV": 0.48}]}, "structure": {"cell": {"a": 7.29, "b": 7.202, "c": 15.276, "alpha": 78.32, "beta": 89.96, "gamma": 76.75}, "sites": [["Cu", "2i", 0.0355, 0.3471, 0.3714], ["Cu", "2i", 0.447, 0.732, 0.8628], ["Ti", "2i", 0.2256, 0.4997, 0.4998], ["Ti", "2i", 0.2727, 0.5028, 0.9999], ["P", "2i", 0.0649, 0.2148, 0.1554], ["P", "2i", 0.4636, 0.6578, 0.6478], ["Se", "2i", 0.0088, 0.4596, 0.8848], ["Se", "2i", 0.0616, 0.2289, 0.529], ["Se", "2i", 0.0925, 0.0806, 0.2943], ["Se", "2i", 0.1534, 0.8667, 0.9257], ["Se", "2i", 0.2516, 0.5549, 0.3283], ["Se", "2i", 0.275, 0.4438, 0.6717], ["Se", "2i", 0.3191, 0.1395, 0.0716], ["Se", "2i", 0.4122, 0.8996, 0.7113], ["Se", "2i", 0.4393, 0.7597, 0.4997], ["Se", "2i", 0.4754, 0.612, 0.1003]], "relaxed_in": "r²SCAN+rVV10", "starting_structure": "a guess, made by putting other elements into another crystal's structure, and relaxing or resizing it with learned potentials"}, "ground_state": {"method": "r²SCAN+rVV10", "program": "our DFT code", "energy_above_hull_meV_per_atom": 0, "magnetic_order": "none"}, "notes_on_the_results": {"notes": ["VASP then ran HSE06 on three of the defect's structures and on the perfect cell, with the atoms held. Those are the states that were stable in r²SCAN or might become so, with any other spin that lay lowest in PBEsol but that neither of the two could hold, and the hybrid hasn't tested any other charge. The valence-band top is the perfect cell's highest level, moved by r²SCAN's step from its k-point to the true top, and the gap of 0.9 eV is HSE06's by our DFT code.", "As the Fermi level rises through the gap, the defect's charge goes from +1 to 0. (+1/0) lies 0.45 eV above the valence-band top and 0.48 eV below the conduction-band bottom. No negative state was found to be stable in the gap.", "Counting from the valence-band top, the study from r²SCAN+rVV10's energies, in the same gap, has (+1/0) at 0.53 eV.", "At a charge of +1, it has 3 Se at 2.27 to 2.38 Å. At a charge of 0, with one unpaired electron and 80% of the atoms' spin on two Ti, it has 3 Se at 2.25 to 2.35 Å."], "on_the_method": {"known_error": "This sort of defect wasn't checked systematically, but donors' levels deeper than 0.1 eV were 0.3 eV from measured ones on average, and anion vacancies' 0.5 eV."}}, "run_times": {"this_property": ["Our DFT code, r²SCAN single point, 2 runs (32 atoms): 12 s (16 k-points) and 31 s (60 k-points) on 16 vCPUs (AMD EPYC).", "Our DFT code, r²SCAN single point with band energies, 3 runs (32 atoms): from 21 s (24 k-points, bands at 4 k-points) to 87 s (36 k-points, bands at 134 k-points) on 16 vCPUs, summing to 2.4 min.", "Our DFT code, HSE06 single point with band energies (32 atoms, 12 k-points, bands at 2 k-points): 5.8 min on 32 vCPUs (Intel Xeon).", "Our DFT code, HSE06 single point (32 atoms, 12 k-points): 4.2 min on 32 vCPUs (Intel Xeon).", "Our DFT code, r²SCAN DFPT permittivity and Born charges with their ground state (32 atoms, 12 k-points): 32 min on 16 vCPUs (AMD EPYC).", "Our DFT code, r²SCAN DFPT Γ-point phonons with their ground state (32 atoms, 12 k-points): 2.6 min on 16 vCPUs (AMD EPYC).", "pydefect, finite-size charge corrections, 20 runs: 2 to 4 s each on 4 vCPUs, summing to 55 s.", "Its runs, timed or not, include those on the perfect crystal, and the semilocal search for the defect's structures."]}}